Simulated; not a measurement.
{"formula": "CaCuN", "space_group": "P4/mmm", "property": "optical response and colour of a metal", "method": {"name": "r²SCAN", "program": "dft", "known_error": "In our tests on 21 metals, its reflectance near 633 nm missed the measured one by 4 percentage points in the median, but by 19 to 28 in copper, TiN and AuAl₂, and in an earlier test by 38 in VN."}, "notes": ["The spectrum is that of independent particles, without local fields or spin–orbit coupling. The free electrons' damping isn't calculated, but taken as 0.1 eV. The transitions between bands are smeared by 0.1 eV, and their lifetimes, which would smooth peaks and dips, are left out.", "A reflectance is a flat surface's at normal incidence, and the colour is that of its mirror reflection in daylight. They and ε are means over polarisations. The film is free-standing and has that mean ε, and the sunlight is AM1.5G. The sphere is far smaller than the wavelength, and a value for a range is a mean over photon energy. The dip is the lowest clear local minimum from 390 to 750 nm, and its place is only rough.", "r²SCAN puts the filled d bands of Cu too high, so any transitions from them begin too low, in a true metal by some tenths of an eV.", "The lowest plasmon is taken as the first energy at which ε₁ rises through zero with an ε₂ under 2, or under 5 if that zero is sharp. The strongest peak of energy loss can lie far higher."], "caution": "The crystal's structure or ground state is in some doubt; see the notes after the results.", "structure": {"cell": {"a": 3.54, "c": 3.662}, "sites": [["Ca", "1a", 0, 0, 0], ["Cu", "1d", 0.5, 0.5, 0.5], ["N", "1c", 0.5, 0.5, 0]], "relaxed_in": "r²SCAN", "starting_structure": "a calculated one from the Alexandria database"}, "values": {"unscreened_plasma_energy_of_free_electrons_eV": 1.61, "least_unscreened_plasma_energy_over_polarisations_eV": 0.99, "polarisation_of_plasmon_and_onset": "along c", "lowest_plasmon_eV": 5.01, "interband_onset_eV": null, "reflectance_percent": {"450 nm": 27, "550 nm": 29, "633 nm": 31, "650 nm": 31}, "permittivity_at_633_nm": {"ε1": 5.6, "ε2": 4.8}, "dip_in_reflectance": {"wavelength_nm": 460, "reflectance_percent": 27}, "interband_ε2": {"0.5 eV": 6.3, "0.75 eV": 6.9, "1 eV": 6.0, "1.25 eV": 6.1, "1.5 eV": 6.3, "2 eV": 4.7, "3 eV": 6.0, "5 eV": 3.0}, "colour_CIELAB": {"L*": 61, "a*": 1, "b*": 2, "C*": 3}, "sunlight_absorbed_by_an_opaque_piece_percent": 70, "daylight_through_a_10_nm_film_percent": 61, "width_of_hyperbolic_range_eV": 0.0, "absorption_of_a_small_sphere_in_water_um2_per_um3": {"400 to 700 nm": 12, "700 to 1350 nm": 3.7}, "mean_interband_ε2_from_800_to_2500_nm": 6.4}, "ground_state": {"method": "r²SCAN", "program": "dft", "energy_above_hull_meV_per_atom": 89, "magnetic_order": "none"}, "notes_on_the_results": {"notes": ["The free electrons' plasma energy is 1.61 eV (1.0 across c and 2.4 along c). The plasmon is given for light polarised along c, where the crystal conducts best. That polarisation's ε₁ first rises through zero at 0.41 eV, but with an ε₂ of 19 that is too damped to count as a plasmon. The lowest zero that is sharp, or has little loss, is the plasmon at 5.01 eV. By axis, the lowest plasmons are: none under 8 eV (a zero at 0.40 eV is too damped) across c and 5.01 eV (a zero at 0.41 eV is too damped) along c.", "Up to 8 eV, the mean ε₂ of the transitions between bands has local peaks of 7.1 at 0.7 eV, 10 at 3.5 eV and 4.4 at 7.1 eV. For light polarised along c, the ε₂ of the transitions between bands is already over 1 at 0.3 eV, the lowest energy that is looked at, so no onset is given. A clear window, in which it stays under 1 just above the plasmon, is looked for only where the plasmon lies under 5 eV.", "At 633 nm, by axis, ε is 8.4 + 2.5i across c and −0.24 + 9.5i along c. Depending on the polarisation, it reflects 25% across c and 42% along c, a contrast of 17 points.", "Between 0.5 and 5 eV, a small sphere of it in water absorbs with its most prominent peak at 4.68 eV, where its cross-section for each volume is 74 μm² per μm³ and ε is −1.4 + 3.0i for the polarisation that absorbs most. The sphere's plasmon needs ε₁ near −3.5 and a small ε₂.", "From 3.81 eV to 5.00 eV, ε₁ is negative for one polarisation and positive for another, and that is the widest of several such stretches. But to count as hyperbolic it has to be larger in size than ε₂ in both, and no such range is 0.05 eV wide. Within that stretch it comes nearest at 4.13 eV, where ε is 2.2 + 5.8i across c and −2.6 + 6.9i along c.", "The remaining notes are on the crystal's structure and ground state.", "The crystal lies 89 meV per atom above another structure of this formula, one from Alexandria in space group P4_2/mmc.", "The ground state's bands, in r²SCAN, touch or overlap only slightly, and that functional can close a real gap."]}, "run_times": {"this_property": ["r²SCAN single point with independent-particle optics (3 atoms, 1,296 k-points, 648-point k-mesh for the optics, 38 bands, k·p interpolation between the k-points): 22 s on 4 vCPUs (Intel Xeon)."]}}